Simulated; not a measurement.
{"material": "amorphous Zr₁O₁.₄₅N₀.₃₆ on 4H-SiC", "family": "amorphous insulators on GaN and silicon carbide", "design": {"channel": "4H-SiC", "host": "Zr", "guest": null, "share": 0.5, "nitrogen": 0.2}, "what": "one periodic stack of partly crystallised Zr₁O₁.₄₅N₀.₃₆ and 4H-SiC(0001), with two interfaces", "formula": "Zr34C120H24N14O59Si120", "method": "Quenched from the melt with the learned potential PET-MAD, and partly relaxed in r²SCAN with the channel's inner planes held. The barriers use this stack's line-up, HSE06 edges for the channel, and dielectric-dependent PBE0 edges for the vibrating glass. The channel is two mirrored halves, whose backs are capped with hydrogen and face each other across a gap.", "check_against_measurements": {"summary": "Barriers for holes were compared with 18 photoemission values from three groups, mostly of simple oxides on GaN. A change of insulator within one group's values was 0.63 eV off, against 1.03 eV for predicting no change, but among the metal oxides alone it was hardly better than predicting no change. Barriers for electrons failed the same check (1.6 eV off, no better than no change), and oxynitrides, the interface's own dipole and the other properties are unchecked.", "properties": {"barrier for holes": {"bar": "missed, with an error in a change of 0.63 eV, where 0.5 was allowed and predicting no change gives 1.03", "least_change_taken_as_resolved": "0.65 eV"}}, "failed": {"barrier for electrons": "an error in a change of 1.63 eV, against a bar of 0.50 and 1.60 for predicting no change"}}, "known_limit": "Against 12 measured cases on GaN and SiC, ten of this method's conduction edges were within about 0.8 eV, as often high as low. MgO's was about 3 eV too low, and that of an oxide of Al and Ti 1.5 eV too high. So a change in the barrier for electrons between insulators was no better than predicting none.", "caveats": ["By our own rule, a cell is partly crystallised if its cations' strongest Bragg peak is over half a perfect crystal's. Glassy ones have 0.15 to 0.4 of it, and some lie between.", "The hybrid's gaps of these glasses can miss those of real films by about 2 eV either way. Silica's is 9.9 eV against a measured 8.9 (Afanas'ev and Stesmans, 2000), and MgO's barriers on GaN are 2.3 eV for holes and 0.1 for electrons, against a measured 1.2 and 2.8 (Supardan and colleagues, 2019)."], "quench_ps": 14.1, "partly_crystallised": true, "strongest_bragg_peak_of_the_cations": 0.516, "barriers_ev": {"electrons": -0.073, "holes": 1.074}, "r2scan_gap_at_one_k_point_ev": 2.356, "largest_force_left_ev_angstrom": 0.299, "structure_from_learned_potential": {"lattice_angstrom": [[9.228, 5.328, 0.0], [-9.228, 5.328, 0.0], [0.0, 0.0, 43.997]], "sites_fractional": [["Si", 0.9986, 0.4964, 0.6228], ["Si", 0.1622, 0.8319, 0.6227], ["Si", 0.9991, 0.9983, 0.624], ["Si", 0.1654, 0.3319, 0.6244], ["Si", 0.3311, 0.6669, 0.6232], ["Si", 0.3336, 0.1684, 0.6232], ["Si", 0.4992, 0.5024, 0.6223], ["Si", 0.6646, 0.8323, 0.6229], ["Si", 0.4965, 0.9965, 0.6234], ["Si", 0.6645, 0.3352, 0.6222], ["Si", 0.8318, 0.6674, 0.6235], ["Si", 0.8377, 0.1666, 0.6232], ["C", 0.1645, 0.6663, 0.609], ["C", 0.3309, 0.9995, 0.6093], ["C", 0.1662, 0.166, 0.6096], ["C", 0.331, 0.5, 0.6094], ["C", 0.4977, 0.8321, 0.6085], ["C", 0.4983, 0.3341, 0.6084], ["C", 0.666, 0.6668, 0.6085], ["C", 0.8331, 0.9984, 0.6091], ["C", 0.666, 0.1662, 0.6098], ["C", 0.8326, 0.5, 0.6093], ["C", 0.9982, 0.8326, 0.6085], ["C", 0.0011, 0.3328, 0.6083], ["Si", 0.1664, 0.6667, 0.5658], ["Si", 0.3327, 0.9999, 0.5659], ["Si", 0.1664, 0.1665, 0.5662], ["Si", 0.3326, 0.5, 0.566], ["Si", 0.4995, 0.8331, 0.5657], ["Si", 0.4995, 0.3333, 0.5655], ["Si", 0.6667, 0.6669, 0.5657], ["Si", 0.8334, 0.9997, 0.566], ["Si", 0.6666, 0.1665, 0.5661], ["Si", 0.8332, 0.5, 0.5659], ["Si", 0.9996, 0.8333, 0.5657], ["Si", 0.0003, 0.3332, 0.5657], ["C", 0.1667, 0.5, 0.5515], ["C", 0.3333, 0.8333, 0.5515], ["C", 0.1667, 1.0, 0.5515], ["C", 0.3333, 0.3333, 0.5515], ["C", 0.5, 0.6667, 0.5515], ["C", 0.5, 0.1667, 0.5515], ["C", 0.6667, 0.5, 0.5515], ["C", 0.8333, 0.8333, 0.5515], ["C", 0.6667, 1.0, 0.5515], ["C", 0.8333, 0.3333, 0.5515], ["C", 0.0, 0.6667, 0.5515], ["C", 0.0, 0.1667, 0.5515], ["Si", 0.1667, 0.5, 0.5084], ["Si", 0.3333, 0.8333, 0.5084], ["Si", 0.1667, 1.0, 0.5084], ["Si", 0.3333, 0.3333, 0.5084], ["Si", 0.5, 0.6667, 0.5084], ["Si", 0.5, 0.1667, 0.5084], ["Si", 0.6667, 0.5, 0.5084], ["Si", 0.8333, 0.8333, 0.5084], ["Si", 0.6667, 1.0, 0.5084], ["Si", 0.8333, 0.3333, 0.5084], ["Si", 0.0, 0.6667, 0.5084], ["Si", 0.0, 0.1667, 0.5084], ["C", 0.1667, 0.6667, 0.4941], ["C", 0.3333, 0.0, 0.4941], ["C", 0.1667, 0.1667, 0.4941], ["C", 0.3333, 0.5, 0.4941], ["C", 0.5, 0.8333, 0.4941], ["C", 0.5, 0.3333, 0.4941], ["C", 0.6667, 0.6667, 0.4941], ["C", 0.8333, 0.0, 0.4941], ["C", 0.6667, 0.1667, 0.4941], ["C", 0.8333, 0.5, 0.4941], ["C", 0.0, 0.8333, 0.4941], ["C", 0.0, 0.3333, 0.4941], ["Si", 0.1667, 0.6667, 0.4512], ["Si", 0.3333, 0.0, 0.4512], ["Si", 0.1667, 0.1667, 0.4512], ["Si", 0.3333, 0.5, 0.4512], ["Si", 0.5, 0.8333, 0.4512], ["Si", 0.5, 0.3333, 0.4512], ["Si", 0.6667, 0.6667, 0.4512], ["Si", 0.8333, 0.0, 0.4512], ["Si", 0.6667, 0.1667, 0.4512], ["Si", 0.8333, 0.5, 0.4512], ["Si", 0.0, 0.8333, 0.4512], ["Si", 0.0, 0.3333, 0.4512], ["C", 1.0, 0.5, 0.437], ["C", 0.1667, 0.8333, 0.437], ["C", 0.0, 0.0, 0.437], ["C", 0.1667, 0.3333, 0.437], ["C", 0.3333, 0.6667, 0.437], ["C", 0.3333, 0.1667, 0.437], ["C", 0.5, 0.5, 0.437], ["C", 0.6667, 0.8333, 0.437], ["C", 0.5, 1.0, 0.437], ["C", 0.6667, 0.3333, 0.437], ["C", 0.8333, 0.6667, 0.437], ["C", 0.8333, 0.1667, 0.437], ["Si", 1.0, 0.5, 0.394], ["Si", 0.1667, 0.8333, 0.394], ["Si", 0.0, 0.0, 0.394], ["Si", 0.1667, 0.3333, 0.394], ["Si", 0.3333, 0.6667, 0.394], ["Si", 0.3333, 0.1667, 0.394], ["Si", 0.5, 0.5, 0.394], ["Si", 0.6667, 0.8333, 0.394], ["Si", 0.5, 1.0, 0.394], ["Si", 0.6667, 0.3333, 0.394], ["Si", 0.8333, 0.6667, 0.394], ["Si", 0.8333, 0.1667, 0.394], ["C", 0.1667, 0.6667, 0.3796], ["C", 0.3333, 0.0, 0.3796], ["C", 0.1667, 0.1667, 0.3796], ["C", 0.3333, 0.5, 0.3796], ["C", 0.5, 0.8333, 0.3796], ["C", 0.5, 0.3333, 0.3796], ["C", 0.6667, 0.6667, 0.3796], ["C", 0.8333, 0.0, 0.3796], ["C", 0.6667, 0.1667, 0.3796], ["C", 0.8333, 0.5, 0.3796], ["C", 0.0, 0.8333, 0.3796], ["C", 0.0, 0.3333, 0.3796], ["H", 0.1667, 0.6667, 0.3553], ["H", 0.3333, 0.0, 0.3553], ["H", 0.1667, 0.1667, 0.3553], ["H", 0.3333, 0.5, 0.3553], ["H", 0.5, 0.8333, 0.3553], ["H", 0.5, 0.3333, 0.3553], ["H", 0.6667, 0.6667, 0.3553], ["H", 0.8333, 0.0, 0.3553], ["H", 0.6667, 0.1667, 0.3553], ["H", 0.8333, 0.5, 0.3553], ["H", 0.0, 0.8333, 0.3553], ["H", 0.0, 0.3333, 0.3553], ["Si", 0.0006, 0.504, 0.9999], ["Si", 0.1668, 0.8348, 0.9999], ["Si", 0.0009, 0.0059, 0.0002], ["Si", 0.1718, 0.3403, 0.9992], ["Si", 0.3335, 0.6707, 0.0003], ["Si", 0.3332, 0.1648, 0.998], ["Si", 0.501, 0.5049, 0.0014], ["Si", 0.6652, 0.8385, 0.9994], ["Si", 0.5003, 0.0025, 0.9987], ["Si", 0.6649, 0.3372, 0.001], ["Si", 0.8348, 0.6713, 0.0002], ["Si", 0.8374, 0.1719, 0.0008], ["C", 0.1664, 0.6686, 0.0144], ["C", 0.3342, 0.0009, 0.0138], ["C", 0.1691, 0.1704, 0.0133], ["C", 0.3356, 0.5051, 0.0149], ["C", 0.5003, 0.8372, 0.014], ["C", 0.4976, 0.3349, 0.0139], ["C", 0.6686, 0.6721, 0.014], ["C", 0.8328, 0.0028, 0.0143], ["C", 0.6674, 0.1699, 0.0136], ["C", 0.8333, 0.5036, 0.0143], ["C", 0.0007, 0.8377, 0.014], ["C", 0.0032, 0.3383, 0.0143], ["Si", 0.1667, 0.6668, 0.0572], ["Si", 0.3335, 0.0001, 0.0568], ["Si", 0.1673, 0.1673, 0.0567], ["Si", 0.3334, 0.5007, 0.0574], ["Si", 0.5, 0.8341, 0.057], ["Si", 0.499, 0.3331, 0.0571], ["Si", 0.6671, 0.6679, 0.0572], ["Si", 0.8331, 0.0003, 0.0573], ["Si", 0.6666, 0.1669, 0.057], ["Si", 0.8334, 0.5007, 0.0573], ["Si", 0.0002, 0.8342, 0.0571], ["Si", 0.0008, 0.3344, 0.0572], ["C", 0.1667, 0.5, 0.0714], ["C", 0.3333, 0.8333, 0.0714], ["C", 0.1667, 1.0, 0.0714], ["C", 0.3333, 0.3333, 0.0714], ["C", 0.5, 0.6667, 0.0714], ["C", 0.5, 0.1667, 0.0714], ["C", 0.6667, 0.5, 0.0714], ["C", 0.8333, 0.8333, 0.0714], ["C", 0.6667, 1.0, 0.0714], ["C", 0.8333, 0.3333, 0.0714], ["C", 0.0, 0.6667, 0.0714], ["C", 0.0, 0.1667, 0.0714], ["Si", 0.1667, 0.5, 0.1145], ["Si", 0.3333, 0.8333, 0.1145], ["Si", 0.1667, 1.0, 0.1145], ["Si", 0.3333, 0.3333, 0.1145], ["Si", 0.5, 0.6667, 0.1145], ["Si", 0.5, 0.1667, 0.1145], ["Si", 0.6667, 0.5, 0.1145], ["Si", 0.8333, 0.8333, 0.1145], ["Si", 0.6667, 1.0, 0.1145], ["Si", 0.8333, 0.3333, 0.1145], ["Si", 0.0, 0.6667, 0.1145], ["Si", 0.0, 0.1667, 0.1145], ["C", 0.1667, 0.6667, 0.1288], ["C", 0.3333, 0.0, 0.1288], ["C", 0.1667, 0.1667, 0.1288], ["C", 0.3333, 0.5, 0.1288], ["C", 0.5, 0.8333, 0.1288], ["C", 0.5, 0.3333, 0.1288], ["C", 0.6667, 0.6667, 0.1288], ["C", 0.8333, 0.0, 0.1288], ["C", 0.6667, 0.1667, 0.1288], ["C", 0.8333, 0.5, 0.1288], ["C", 0.0, 0.8333, 0.1288], ["C", 0.0, 0.3333, 0.1288], ["Si", 0.1667, 0.6667, 0.1717], ["Si", 0.3333, 0.0, 0.1717], ["Si", 0.1667, 0.1667, 0.1717], ["Si", 0.3333, 0.5, 0.1717], ["Si", 0.5, 0.8333, 0.1717], ["Si", 0.5, 0.3333, 0.1717], ["Si", 0.6667, 0.6667, 0.1717], ["Si", 0.8333, 0.0, 0.1717], ["Si", 0.6667, 0.1667, 0.1717], ["Si", 0.8333, 0.5, 0.1717], ["Si", 0.0, 0.8333, 0.1717], ["Si", 0.0, 0.3333, 0.1717], ["C", 1.0, 0.5, 0.1859], ["C", 0.1667, 0.8333, 0.1859], ["C", 0.0, 0.0, 0.1859], ["C", 0.1667, 0.3333, 0.1859], ["C", 0.3333, 0.6667, 0.1859], ["C", 0.3333, 0.1667, 0.1859], ["C", 0.5, 0.5, 0.1859], ["C", 0.6667, 0.8333, 0.1859], ["C", 0.5, 1.0, 0.1859], ["C", 0.6667, 0.3333, 0.1859], ["C", 0.8333, 0.6667, 0.1859], ["C", 0.8333, 0.1667, 0.1859], ["Si", 1.0, 0.5, 0.2289], ["Si", 0.1667, 0.8333, 0.2289], ["Si", 0.0, 0.0, 0.2289], ["Si", 0.1667, 0.3333, 0.2289], ["Si", 0.3333, 0.6667, 0.2289], ["Si", 0.3333, 0.1667, 0.2289], ["Si", 0.5, 0.5, 0.2289], ["Si", 0.6667, 0.8333, 0.2289], ["Si", 0.5, 1.0, 0.2289], ["Si", 0.6667, 0.3333, 0.2289], ["Si", 0.8333, 0.6667, 0.2289], ["Si", 0.8333, 0.1667, 0.2289], ["C", 0.1667, 0.6667, 0.2432], ["C", 0.3333, 0.0, 0.2432], ["C", 0.1667, 0.1667, 0.2432], ["C", 0.3333, 0.5, 0.2432], ["C", 0.5, 0.8333, 0.2432], ["C", 0.5, 0.3333, 0.2432], ["C", 0.6667, 0.6667, 0.2432], ["C", 0.8333, 0.0, 0.2432], ["C", 0.6667, 0.1667, 0.2432], ["C", 0.8333, 0.5, 0.2432], ["C", 0.0, 0.8333, 0.2432], ["C", 0.0, 0.3333, 0.2432], ["H", 0.1667, 0.6667, 0.2676], ["H", 0.3333, 0.0, 0.2676], ["H", 0.1667, 0.1667, 0.2676], ["H", 0.3333, 0.5, 0.2676], ["H", 0.5, 0.8333, 0.2676], ["H", 0.5, 0.3333, 0.2676], ["H", 0.6667, 0.6667, 0.2676], ["H", 0.8333, 0.0, 0.2676], ["H", 0.6667, 0.1667, 0.2676], ["H", 0.8333, 0.5, 0.2676], ["H", 0.0, 0.8333, 0.2676], ["H", 0.0, 0.3333, 0.2676], ["N", 0.1847, 0.3539, 0.9606], ["Zr", 0.5086, 0.8137, 0.6905], ["N", 0.825, 0.0, 0.9065], ["Zr", 0.033, 0.2001, 0.9317], ["O", 0.3477, 0.1746, 0.6614], ["N", 0.4795, 0.5016, 0.8539], ["O", 0.6917, 0.6702, 0.9084], ["Zr", 0.5583, 0.9532, 0.8226], ["N", 0.4901, 0.9909, 0.6628], ["O", 0.4758, 0.7139, 0.9066], ["N", 0.4871, 0.5055, 0.7767], ["O", 0.9215, 0.1054, 0.8463], ["O", 0.327, 0.674, 0.6611], ["O", 0.9978, 0.8415, 0.9094], ["Zr", 0.1453, 0.6358, 0.6911], ["N", 0.4687, 0.3345, 0.9104], ["N", 0.7962, 0.2744, 0.7213], ["O", 0.6729, 0.1672, 0.8322], ["Zr", 0.1569, 0.6825, 0.7961], ["O", 0.1596, 0.3242, 0.6615], ["O", 0.5077, 0.5166, 0.9634], ["O", 0.179, 0.1529, 0.8428], ["N", 0.9582, 0.3111, 0.9046], ["Zr", 0.2444, 0.8639, 0.8672], ["O", 0.1457, 0.6428, 0.8391], ["O", 0.9077, 0.3706, 0.8517], ["Zr", 0.1025, 0.4766, 0.8721], ["O", 0.8348, 0.6755, 0.9623], ["O", 0.3204, 0.8252, 0.7106], ["Zr", 0.0073, 0.9929, 0.8703], ["O", 0.8352, 0.6769, 0.6604], ["N", 0.6541, 0.4757, 0.7274], ["O", 0.7531, 0.781, 0.7816], ["O", 0.2478, 0.4317, 0.8963], ["O", 0.9265, 0.2587, 0.7929], ["O", 0.3909, 0.0942, 0.7669], ["O", 0.8307, 0.5025, 0.9155], ["Zr", 0.8321, 0.9932, 0.7528], ["Zr", 0.3044, 0.4962, 0.7424], ["O", 0.2836, 0.6054, 0.781], ["O", 0.8523, 0.1845, 0.9634], ["Zr", 0.8263, 0.3634, 0.8101], ["O", 0.1353, 0.1491, 0.9012], ["Zr", 0.8146, 0.3181, 0.9345], ["O", 0.9816, 0.6559, 0.7125], ["O", 0.672, 0.3137, 0.7734], ["O", 0.2446, 0.2417, 0.7789], ["Zr", 0.3978, 0.538, 0.8151], ["Zr", 0.0702, 0.2111, 0.8113], ["O", 0.8324, 0.5679, 0.8163], ["Zr", 0.9486, 0.8293, 0.6917], ["Zr", 0.6489, 0.6568, 0.7443], ["O", 0.9992, 0.988, 0.6611], ["Zr", 0.8338, 0.8533, 0.9332], ["O", 0.61, 0.9365, 0.8672], ["O", 0.6614, 0.3434, 0.9634], ["N", 0.6455, 0.1545, 0.91], ["O", 0.4946, 0.1692, 0.712], ["Zr", 0.0119, 0.2765, 0.6947], ["O", 0.9892, 0.0125, 0.9627], ["N", 0.1286, 0.4762, 0.7183], ["Zr", 0.8905, 0.7688, 0.8125], ["O", 0.1519, 0.9733, 0.7185], ["Zr", 0.6, 0.1197, 0.7488], ["O", 0.5061, 0.0036, 0.9613], ["O", 0.0697, 0.8618, 0.8477], ["O", 0.6543, 0.3357, 0.6606], ["N", 0.8142, 0.8429, 0.7226], ["O", 0.6358, 0.9963, 0.7171], ["O", 0.4999, 0.4982, 0.6596], ["O", 0.9891, 0.5076, 0.9625], ["Zr", 0.3277, 0.2999, 0.875], ["O", 0.1541, 0.8195, 0.9631], ["O", 0.9896, 0.0146, 0.7855], ["O", 0.8065, 0.8129, 0.85], ["O", 0.0076, 0.4947, 0.66], ["O", 0.6497, 0.8247, 0.6598], ["Zr", 0.505, 0.3679, 0.6896], ["O", 0.1359, 0.6604, 0.8962], ["Zr", 0.4724, 0.3247, 0.7605], ["Zr", 0.3219, 0.9955, 0.689], ["O", 0.3387, 0.1489, 0.9615], ["O", 0.3753, 0.909, 0.9075], ["O", 0.1892, 0.4113, 0.8338], ["O", 0.6459, 0.999, 0.778], ["O", 0.1572, 0.8323, 0.6613], ["Zr", 0.1726, 0.0283, 0.7628], ["O", 0.0945, 0.8322, 0.7845], ["O", 0.9957, 0.1447, 0.729], ["O", 0.3374, 0.6712, 0.963], ["O", 0.6652, 0.8462, 0.9615], ["N", 0.8485, 0.1743, 0.6619], ["Zr", 0.601, 0.7127, 0.8694], ["O", 0.3532, 0.8972, 0.8263], ["N", 0.4762, 0.6588, 0.7233], ["O", 0.9775, 0.5214, 0.7763], ["Zr", 0.3497, 0.5269, 0.9362], ["Zr", 0.6427, 0.4883, 0.9309], ["Zr", 0.7885, 0.1545, 0.8737], ["O", 0.5197, 0.7444, 0.826], ["Zr", 0.8509, 0.4705, 0.7372], ["O", 0.3209, 0.0783, 0.8802], ["Zr", 0.5639, 0.9243, 0.9228], ["Zr", 0.6803, 0.1726, 0.6813], ["O", 0.3556, 0.3358, 0.7232], ["Zr", 0.4283, 0.1219, 0.9223], ["Zr", 0.0245, 0.6843, 0.9311]]}, "structure_after_r2scan": {"lattice_angstrom": [[9.228, 5.328, 0.0], [-9.228, 5.328, 0.0], [0.0, 0.0, 43.997]], "sites_fractional": [["Si", 0.9991, 0.4965, 0.6227], ["Si", 0.1619, 0.8318, 0.6224], ["Si", 0.9986, 0.9979, 0.6243], ["Si", 0.1658, 0.3321, 0.6234], ["Si", 0.3311, 0.6666, 0.623], ["Si", 0.3332, 0.1686, 0.6229], ["Si", 0.4992, 0.5021, 0.6221], ["Si", 0.6645, 0.8324, 0.623], ["Si", 0.4965, 0.9965, 0.6231], ["Si", 0.6646, 0.3358, 0.6222], ["Si", 0.832, 0.6683, 0.6239], ["Si", 0.8375, 0.1672, 0.6226], ["C", 0.1646, 0.6663, 0.6089], ["C", 0.3307, 0.9996, 0.6091], ["C", 0.1655, 0.1653, 0.6094], ["C", 0.3317, 0.5003, 0.6091], ["C", 0.498, 0.832, 0.6084], ["C", 0.4985, 0.3342, 0.6083], ["C", 0.6662, 0.667, 0.6086], ["C", 0.8329, 0.9983, 0.6091], ["C", 0.6658, 0.167, 0.6095], ["C", 0.833, 0.5008, 0.6095], ["C", 0.998, 0.8328, 0.6086], ["C", 0.0013, 0.3334, 0.6079], ["Si", 0.1663, 0.6666, 0.5658], ["Si", 0.3326, 0.9998, 0.5659], ["Si", 0.1661, 0.1661, 0.5661], ["Si", 0.3328, 0.5001, 0.5659], ["Si", 0.4995, 0.833, 0.5657], ["Si", 0.4996, 0.3333, 0.5655], ["Si", 0.6668, 0.6669, 0.5658], ["Si", 0.8334, 0.9995, 0.566], ["Si", 0.6664, 0.1665, 0.566], ["Si", 0.8333, 0.5003, 0.566], ["Si", 0.9994, 0.8332, 0.5658], ["Si", 0.0004, 0.3333, 0.5655], ["C", 0.1667, 0.5, 0.5515], ["C", 0.3333, 0.8333, 0.5515], ["C", 0.1667, 1.0, 0.5515], ["C", 0.3333, 0.3333, 0.5515], ["C", 0.5, 0.6667, 0.5515], ["C", 0.5, 0.1667, 0.5515], ["C", 0.6667, 0.5, 0.5515], ["C", 0.8333, 0.8333, 0.5515], ["C", 0.6667, 1.0, 0.5515], ["C", 0.8333, 0.3333, 0.5515], ["C", 0.0, 0.6667, 0.5515], ["C", 0.0, 0.1667, 0.5515], ["Si", 0.1667, 0.5, 0.5084], ["Si", 0.3333, 0.8333, 0.5084], ["Si", 0.1667, 1.0, 0.5084], ["Si", 0.3333, 0.3333, 0.5084], ["Si", 0.5, 0.6667, 0.5084], ["Si", 0.5, 0.1667, 0.5084], ["Si", 0.6667, 0.5, 0.5084], ["Si", 0.8333, 0.8333, 0.5084], ["Si", 0.6667, 1.0, 0.5084], ["Si", 0.8333, 0.3333, 0.5084], ["Si", 0.0, 0.6667, 0.5084], ["Si", 0.0, 0.1667, 0.5084], ["C", 0.1667, 0.6667, 0.4941], ["C", 0.3333, 0.0, 0.4941], ["C", 0.1667, 0.1667, 0.4941], ["C", 0.3333, 0.5, 0.4941], ["C", 0.5, 0.8333, 0.4941], ["C", 0.5, 0.3333, 0.4941], ["C", 0.6667, 0.6667, 0.4941], ["C", 0.8333, 0.0, 0.4941], ["C", 0.6667, 0.1667, 0.4941], ["C", 0.8333, 0.5, 0.4941], ["C", 0.0, 0.8333, 0.4941], ["C", 0.0, 0.3333, 0.4941], ["Si", 0.1667, 0.6667, 0.4512], ["Si", 0.3333, 0.0, 0.4512], ["Si", 0.1667, 0.1667, 0.4512], ["Si", 0.3333, 0.5, 0.4512], ["Si", 0.5, 0.8333, 0.4512], ["Si", 0.5, 0.3333, 0.4512], ["Si", 0.6667, 0.6667, 0.4512], ["Si", 0.8333, 0.0, 0.4512], ["Si", 0.6667, 0.1667, 0.4512], ["Si", 0.8333, 0.5, 0.4512], ["Si", 0.0, 0.8333, 0.4512], ["Si", 0.0, 0.3333, 0.4512], ["C", 1.0, 0.5, 0.437], ["C", 0.1667, 0.8333, 0.437], ["C", 0.0, 0.0, 0.437], ["C", 0.1667, 0.3333, 0.437], ["C", 0.3333, 0.6667, 0.437], ["C", 0.3333, 0.1667, 0.437], ["C", 0.5, 0.5, 0.437], ["C", 0.6667, 0.8333, 0.437], ["C", 0.5, 1.0, 0.437], ["C", 0.6667, 0.3333, 0.437], ["C", 0.8333, 0.6667, 0.437], ["C", 0.8333, 0.1667, 0.437], ["Si", 1.0, 0.5, 0.394], ["Si", 0.1667, 0.8333, 0.394], ["Si", 0.0, 0.0, 0.394], ["Si", 0.1667, 0.3333, 0.394], ["Si", 0.3333, 0.6667, 0.394], ["Si", 0.3333, 0.1667, 0.394], ["Si", 0.5, 0.5, 0.394], ["Si", 0.6667, 0.8333, 0.394], ["Si", 0.5, 1.0, 0.394], ["Si", 0.6667, 0.3333, 0.394], ["Si", 0.8333, 0.6667, 0.394], ["Si", 0.8333, 0.1667, 0.394], ["C", 0.1667, 0.6667, 0.3796], ["C", 0.3333, 0.0, 0.3796], ["C", 0.1667, 0.1667, 0.3796], ["C", 0.3333, 0.5, 0.3796], ["C", 0.5, 0.8333, 0.3796], ["C", 0.5, 0.3333, 0.3796], ["C", 0.6667, 0.6667, 0.3796], ["C", 0.8333, 0.0, 0.3796], ["C", 0.6667, 0.1667, 0.3796], ["C", 0.8333, 0.5, 0.3796], ["C", 0.0, 0.8333, 0.3796], ["C", 0.0, 0.3333, 0.3796], ["H", 0.1667, 0.6667, 0.3553], ["H", 0.3333, 0.0, 0.3553], ["H", 0.1667, 0.1667, 0.3553], ["H", 0.3333, 0.5, 0.3553], ["H", 0.5, 0.8333, 0.3553], ["H", 0.5, 0.3333, 0.3553], ["H", 0.6667, 0.6667, 0.3553], ["H", 0.8333, 0.0, 0.3553], ["H", 0.6667, 0.1667, 0.3553], ["H", 0.8333, 0.5, 0.3553], ["H", 0.0, 0.8333, 0.3553], ["H", 0.0, 0.3333, 0.3553], ["Si", 0.0002, 0.4999, 0.0002], ["Si", 0.1669, 0.832, 0.9995], ["Si", 0.0007, 0.0016, 0.0004], ["Si", 0.1715, 0.3374, 0.9989], ["Si", 0.3337, 0.6695, 0.0007], ["Si", 0.3331, 0.1623, 0.9979], ["Si", 0.5017, 0.501, 0.0006], ["Si", 0.6657, 0.8351, 0.0003], ["Si", 0.5005, 0.0002, 0.9989], ["Si", 0.6656, 0.3335, 0.0006], ["Si", 0.8349, 0.6663, 0.0003], ["Si", 0.8371, 0.1683, 0.001], ["C", 0.1662, 0.6661, 0.0144], ["C", 0.3339, 0.9984, 0.0136], ["C", 0.1689, 0.1676, 0.0132], ["C", 0.3366, 0.5031, 0.0143], ["C", 0.5007, 0.8353, 0.0142], ["C", 0.4983, 0.3322, 0.0136], ["C", 0.6683, 0.6681, 0.0138], ["C", 0.8334, 0.0001, 0.0146], ["C", 0.6677, 0.1672, 0.0137], ["C", 0.8331, 0.4997, 0.0144], ["C", 0.0008, 0.8343, 0.0139], ["C", 0.0031, 0.3351, 0.0143], ["Si", 0.1665, 0.6665, 0.0572], ["Si", 0.3333, 0.9995, 0.0567], ["Si", 0.1673, 0.1669, 0.0566], ["Si", 0.3337, 0.5003, 0.0572], ["Si", 0.5, 0.8339, 0.0572], ["Si", 0.4991, 0.3327, 0.0569], ["Si", 0.6669, 0.667, 0.0571], ["Si", 0.8332, 0.9999, 0.0573], ["Si", 0.6666, 0.1665, 0.057], ["Si", 0.8333, 0.4999, 0.0573], ["Si", 0.0003, 0.8336, 0.057], ["Si", 0.0008, 0.3338, 0.0571], ["C", 0.1667, 0.5, 0.0714], ["C", 0.3333, 0.8333, 0.0714], ["C", 0.1667, 1.0, 0.0714], ["C", 0.3333, 0.3333, 0.0714], ["C", 0.5, 0.6667, 0.0714], ["C", 0.5, 0.1667, 0.0714], ["C", 0.6667, 0.5, 0.0714], ["C", 0.8333, 0.8333, 0.0714], ["C", 0.6667, 1.0, 0.0714], ["C", 0.8333, 0.3333, 0.0714], ["C", 0.0, 0.6667, 0.0714], ["C", 0.0, 0.1667, 0.0714], ["Si", 0.1667, 0.5, 0.1145], ["Si", 0.3333, 0.8333, 0.1145], ["Si", 0.1667, 1.0, 0.1145], ["Si", 0.3333, 0.3333, 0.1145], ["Si", 0.5, 0.6667, 0.1145], ["Si", 0.5, 0.1667, 0.1145], ["Si", 0.6667, 0.5, 0.1145], ["Si", 0.8333, 0.8333, 0.1145], ["Si", 0.6667, 1.0, 0.1145], ["Si", 0.8333, 0.3333, 0.1145], ["Si", 0.0, 0.6667, 0.1145], ["Si", 0.0, 0.1667, 0.1145], ["C", 0.1667, 0.6667, 0.1288], ["C", 0.3333, 0.0, 0.1288], ["C", 0.1667, 0.1667, 0.1288], ["C", 0.3333, 0.5, 0.1288], ["C", 0.5, 0.8333, 0.1288], ["C", 0.5, 0.3333, 0.1288], ["C", 0.6667, 0.6667, 0.1288], ["C", 0.8333, 0.0, 0.1288], ["C", 0.6667, 0.1667, 0.1288], ["C", 0.8333, 0.5, 0.1288], ["C", 0.0, 0.8333, 0.1288], ["C", 0.0, 0.3333, 0.1288], ["Si", 0.1667, 0.6667, 0.1717], ["Si", 0.3333, 0.0, 0.1717], ["Si", 0.1667, 0.1667, 0.1717], ["Si", 0.3333, 0.5, 0.1717], ["Si", 0.5, 0.8333, 0.1717], ["Si", 0.5, 0.3333, 0.1717], ["Si", 0.6667, 0.6667, 0.1717], ["Si", 0.8333, 0.0, 0.1717], ["Si", 0.6667, 0.1667, 0.1717], ["Si", 0.8333, 0.5, 0.1717], ["Si", 0.0, 0.8333, 0.1717], ["Si", 0.0, 0.3333, 0.1717], ["C", 1.0, 0.5, 0.1859], ["C", 0.1667, 0.8333, 0.1859], ["C", 0.0, 0.0, 0.1859], ["C", 0.1667, 0.3333, 0.1859], ["C", 0.3333, 0.6667, 0.1859], ["C", 0.3333, 0.1667, 0.1859], ["C", 0.5, 0.5, 0.1859], ["C", 0.6667, 0.8333, 0.1859], ["C", 0.5, 1.0, 0.1859], ["C", 0.6667, 0.3333, 0.1859], ["C", 0.8333, 0.6667, 0.1859], ["C", 0.8333, 0.1667, 0.1859], ["Si", 1.0, 0.5, 0.2289], ["Si", 0.1667, 0.8333, 0.2289], ["Si", 0.0, 0.0, 0.2289], ["Si", 0.1667, 0.3333, 0.2289], ["Si", 0.3333, 0.6667, 0.2289], ["Si", 0.3333, 0.1667, 0.2289], ["Si", 0.5, 0.5, 0.2289], ["Si", 0.6667, 0.8333, 0.2289], ["Si", 0.5, 1.0, 0.2289], ["Si", 0.6667, 0.3333, 0.2289], ["Si", 0.8333, 0.6667, 0.2289], ["Si", 0.8333, 0.1667, 0.2289], ["C", 0.1667, 0.6667, 0.2432], ["C", 0.3333, 0.0, 0.2432], ["C", 0.1667, 0.1667, 0.2432], ["C", 0.3333, 0.5, 0.2432], ["C", 0.5, 0.8333, 0.2432], ["C", 0.5, 0.3333, 0.2432], ["C", 0.6667, 0.6667, 0.2432], ["C", 0.8333, 0.0, 0.2432], ["C", 0.6667, 0.1667, 0.2432], ["C", 0.8333, 0.5, 0.2432], ["C", 0.0, 0.8333, 0.2432], ["C", 0.0, 0.3333, 0.2432], ["H", 0.1667, 0.6667, 0.2676], ["H", 0.3333, 0.0, 0.2676], ["H", 0.1667, 0.1667, 0.2676], ["H", 0.3333, 0.5, 0.2676], ["H", 0.5, 0.8333, 0.2676], ["H", 0.5, 0.3333, 0.2676], ["H", 0.6667, 0.6667, 0.2676], ["H", 0.8333, 0.0, 0.2676], ["H", 0.6667, 0.1667, 0.2676], ["H", 0.8333, 0.5, 0.2676], ["H", 0.0, 0.8333, 0.2676], ["H", 0.0, 0.3333, 0.2676], ["N", 0.1847, 0.3503, 0.9601], ["Zr", 0.5051, 0.8082, 0.6904], ["N", 0.821, 0.9845, 0.9081], ["Zr", 0.034, 0.1867, 0.9332], ["O", 0.3458, 0.1739, 0.6609], ["N", 0.49, 0.5062, 0.8536], ["O", 0.693, 0.6535, 0.9083], ["Zr", 0.565, 0.9434, 0.8213], ["N", 0.4896, 0.9908, 0.6623], ["O", 0.4936, 0.7123, 0.9081], ["N", 0.4662, 0.4876, 0.7763], ["O", 0.9444, 0.0793, 0.8489], ["O", 0.3265, 0.6733, 0.6607], ["O", 0.9911, 0.8253, 0.9111], ["Zr", 0.1427, 0.6397, 0.691], ["N", 0.4764, 0.3061, 0.9056], ["N", 0.7981, 0.2701, 0.7207], ["O", 0.6884, 0.1549, 0.8322], ["Zr", 0.1342, 0.643, 0.8001], ["O", 0.1631, 0.3264, 0.6604], ["O", 0.5071, 0.5073, 0.9621], ["O", 0.2113, 0.1366, 0.8434], ["N", 0.9618, 0.2984, 0.9049], ["Zr", 0.261, 0.8362, 0.869], ["O", 0.2101, 0.6329, 0.8419], ["O", 0.938, 0.34, 0.8473], ["Zr", 0.1115, 0.4615, 0.8732], ["O", 0.8353, 0.6641, 0.9625], ["O", 0.3204, 0.825, 0.7095], ["Zr", 0.0433, 0.9739, 0.8737], ["O", 0.8353, 0.6798, 0.6609], ["N", 0.6477, 0.4702, 0.7276], ["O", 0.7642, 0.678, 0.785], ["O", 0.2647, 0.4388, 0.8968], ["O", 0.9344, 0.2158, 0.7902], ["O", 0.3931, 0.0736, 0.7648], ["O", 0.829, 0.4897, 0.9148], ["Zr", 0.8592, 0.0262, 0.7534], ["Zr", 0.3072, 0.4957, 0.7418], ["O", 0.272, 0.586, 0.7816], ["O", 0.8494, 0.1745, 0.9635], ["Zr", 0.8403, 0.3299, 0.8075], ["O", 0.1408, 0.1579, 0.9004], ["Zr", 0.8136, 0.3047, 0.9333], ["O", 0.9749, 0.6515, 0.7126], ["O", 0.6728, 0.3028, 0.7736], ["O", 0.243, 0.1998, 0.7796], ["Zr", 0.3991, 0.5417, 0.8155], ["Zr", 0.0844, 0.1805, 0.8141], ["O", 0.9224, 0.5579, 0.8213], ["Zr", 0.9438, 0.8301, 0.6931], ["Zr", 0.6533, 0.6514, 0.7462], ["O", 0.9974, 0.9865, 0.6615], ["Zr", 0.8287, 0.8364, 0.9342], ["O", 0.6233, 0.9232, 0.865], ["O", 0.6628, 0.3355, 0.9629], ["N", 0.6535, 0.1413, 0.9085], ["O", 0.4945, 0.1708, 0.7111], ["Zr", 0.0165, 0.2864, 0.6927], ["O", 0.9893, 0.003, 0.9628], ["N", 0.1346, 0.4811, 0.7168], ["Zr", 0.9071, 0.7387, 0.8167], ["O", 0.1493, 0.9621, 0.7182], ["Zr", 0.5941, 0.1084, 0.7479], ["O", 0.5053, 0.001, 0.9614], ["O", 0.0893, 0.8368, 0.8483], ["O", 0.6534, 0.3348, 0.6604], ["N", 0.8203, 0.8471, 0.7276], ["O", 0.6312, 0.9956, 0.715], ["O", 0.4995, 0.4981, 0.6594], ["O", 0.9901, 0.5004, 0.9627], ["Zr", 0.3352, 0.3073, 0.8733], ["O", 0.156, 0.816, 0.9626], ["O", 0.9824, 0.9818, 0.7856], ["O", 0.8256, 0.7909, 0.8527], ["O", 0.0089, 0.4926, 0.6599], ["O", 0.6508, 0.825, 0.66], ["Zr", 0.5032, 0.3677, 0.6896], ["O", 0.1325, 0.6424, 0.8974], ["Zr", 0.462, 0.3099, 0.7604], ["Zr", 0.3223, 0.9968, 0.688], ["O", 0.3382, 0.1475, 0.9612], ["O", 0.3956, 0.8972, 0.9067], ["O", 0.2034, 0.3793, 0.8358], ["O", 0.6543, 0.9968, 0.7762], ["O", 0.1569, 0.832, 0.6608], ["Zr", 0.1708, 0.9942, 0.7635], ["O", 0.1023, 0.8044, 0.7859], ["O", 0.0103, 0.157, 0.7266], ["O", 0.3372, 0.6737, 0.9633], ["O", 0.6653, 0.8385, 0.9626], ["N", 0.8483, 0.1763, 0.6612], ["Zr", 0.6199, 0.7161, 0.8693], ["O", 0.3696, 0.9011, 0.8286], ["N", 0.4813, 0.6598, 0.7239], ["O", 0.9769, 0.4823, 0.7731], ["Zr", 0.3534, 0.5327, 0.9374], ["Zr", 0.6374, 0.4683, 0.9291], ["Zr", 0.8027, 0.1359, 0.8733], ["O", 0.5496, 0.7464, 0.8218], ["Zr", 0.8457, 0.4635, 0.7375], ["O", 0.262, 0.012, 0.8895], ["Zr", 0.5807, 0.9229, 0.9248], ["Zr", 0.6798, 0.1702, 0.6809], ["O", 0.3514, 0.3298, 0.7233], ["Zr", 0.4157, 0.0971, 0.9233], ["Zr", 0.0221, 0.6702, 0.9323]]}, "definitions": "The barrier for holes is the channel's valence edge less the insulator's, and that for electrons is the insulator's conduction edge less the channel's. By our own rule, the glass's valence edge passes over one filled level for every 20 anions, which in oxides usually puts it 0.2 to 0.7 eV under the highest, and with nitrogen can put it further. Its conduction edge passes over up to as many empty levels that are spread over fewer than ten atoms.", "run_times": ["r²SCAN and HSE06 on the channel's crystal (8 atoms): 8 s on 16 vCPUs (Intel Xeon).", "melt, quench and vibrations of the glass with PET-MAD, 6 runs (101 atoms): 2,112 to 2,162 s each on 4 vCPUs (AMD EPYC).", "r²SCAN relaxation of the glass in the DFT code, 6 runs (101 atoms): 88 to 740 s each on 16 vCPUs (AMD EPYC).", "levels of the glass in the DFT code, once with HSE06 and twice with dielectric-dependent PBE0, 6 runs (101 atoms): 194 to 850 s each on 16 vCPUs (AMD EPYC, Intel Xeon).", "melt and quench of the insulator on the channel with PET-MAD, 10 runs (275 atoms): 688 to 2,676 s each on 16 vCPUs (AMD EPYC, Intel Xeon).", "r²SCAN relaxation of the stack in the DFT code, 10 runs (371 atoms): 179 to 554 s each on 16 vCPUs (AMD EPYC, Intel Xeon)."]}